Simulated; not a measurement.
{"formula": "Cu2ZnGeS4", "space_group": "I-42m", "property": "point defect", "of": {"defect": "Zn on Cu's site"}, "method": {"name": "HSE06 supercell at one k-point, with the atoms held where r²SCAN left them after a search in PBEsol, and corrected for its size", "program": "VASP 6.6.1, with our DFT code for the band gap and the permittivities, and pydefect 0.10.1 for the correction", "known_error": "This sort of defect wasn't checked systematically, but donors' levels deeper than 0.1 eV were 0.3 eV from measured ones on average, and anion vacancies' 0.5 eV."}, "notes": ["Charges from +1 to −1 were calculated, in a supercell of 48 atoms whose images lie 9.9 Å apart. There, at one mean-value k-point, away from Γ, VASP relaxed eight defect structures with PBEsol, and then, with r²SCAN, the best at each charge that the defect held. A relaxation stops, often at its first step in the second functional, once it is predicted to gain under 4 meV more in the first or 8 meV in the second, and that gain is counted. One that runs out of steps may have up to 50 meV left. The size correction (after Kumagai and Oba) uses a static permittivity of 10.0 to 10.7 by axis.", "Only the nearest neighbours are listed, so longer bonds may be left out.", "The remaining notes are on the crystal's structure and ground state.", "r²SCAN puts Cu's and Ag's filled d levels too high, so such a compound's gap is typically 0.6 to 1.1 eV too narrow, and can close."], "caution": "Some of these results are doubtful; see the notes after them.", "structure": {"cell": {"a": 5.28, "c": 10.626}, "sites": [["Cu", "4d", 0, 0.5, 0.25], ["Zn", "2a", 0, 0, 0], ["Ge", "2b", 0, 0, 0.5], ["S", "8i", 0.2422, 0.2422, 0.373]], "relaxed_in": "r²SCAN", "starting_structure": "a calculated one from the Materials Project"}, "values": {"host_band_gap_eV": 1.64, "stable_charges": [1, 0], "further_charges_may_be_stable": true, "transition_levels": [{"charges": "+1/0", "above_valence_band_eV": null, "below_conduction_band_eV": null}]}, "ground_state": {"method": "r²SCAN", "program": "our DFT code", "energy_above_hull_meV_per_atom": 0, "magnetic_order": "none"}, "notes_on_the_results": {"notes": ["VASP then ran HSE06 on two of the defect's structures and on the perfect cell, with the atoms held. Those are the states that were stable in r²SCAN or might become so, and the hybrid hasn't tested any other charge. The valence-band top is the perfect cell's highest level, moved by r²SCAN's step from its k-point to the true top, and the gap of 1.6 eV is HSE06's by our DFT code.", "As the Fermi level rises through the gap, the defect's charge goes from +1 to 0. (+1/0) isn't settled: at a charge of 0, the search for a trapped electron found only one that has at most a quarter of its orbital on any one atom, and whose depth this method can't give. It isn't known whether the defect can turn negative.", "Counting from the valence-band top, the study from r²SCAN's energies, in the same gap, has (+1/0) not settled.", "At a charge of +1, it has 4 S at 2.33 Å, where Cu had 4 S at 2.28 Å.", "These further numbers aren't settled. By HSE06's own states, at +1 and 0, (+1/0) lies 0.28 eV inside the conduction band. The energy of an electron in a wide orbital depends on the cell. At its one k-point, the perfect crystal's lowest empty level lies 0.72 eV above the conduction-band bottom, and the electron gains up to 0.15 eV by exchange with itself.", "Another form of this crystal is 5 meV per atom lower, so this one may be unstable to a distortion that this supercell can't hold."]}, "run_times": {"this_property": ["Our DFT code, r²SCAN single point (8 atoms, 75 k-points): 4 s on 4 vCPUs (AMD EPYC).", "Our DFT code, HSE06 single point with band energies (8 atoms, 5×5×5 k-mesh, bands at 1 k-point): 28 s on 16 vCPUs (AMD EPYC).", "Our DFT code, r²SCAN single point with band energies (8 atoms, 147 k-points, bands at 4 k-points): 6 s on 4 vCPUs (AMD EPYC).", "Our DFT code, r²SCAN DFPT Γ-point phonons, permittivity and Born charges with their ground state (8 atoms, 245 k-points, 2,400-point non-uniform k-mesh for the field's response in a reduced basis): 9.8 min on 16 vCPUs (AMD EPYC).", "pydefect, finite-size charge corrections, 17 runs: 2 to 4 s each on 4 vCPUs, summing to 52 s.", "Its runs, timed or not, include those on the perfect crystal, and the semilocal search for the defect's structures."]}}